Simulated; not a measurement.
{"step": "CHC(O)NC* → CNCO* + CH*", "face": "Ru(10-15)", "about": "Part of a network of reactions for the thermal atomic layer deposition of Ru on itself. The slab was cut from the crystal at rev-vdW-DF2's lattice (a = 2.711, c = 4.276 Å), and is 7.2 Å thick, with its lowest 50% of atoms held. It has narrow (0001) terraces, between steps of both close-packed sorts. In rev-vdW-DF2's tests of this slab with Cl, CO and an adatom, a finer k-mesh than the energies' moved an energy of adsorption by up to 0.01 eV (0.6%), a wider cell (where the site was the same) by 0.01 eV (0.6%), and more held layers by 0.13 eV (7.0%), where the percentages are of those energies' mean size.", "method": "Plane-wave PAW DFT in our DFT code. rev-vdW-DF2 made the structures and vibrations, from starts that learned potentials proposed, and r²SCAN+rVV10, optB88-vdW and RPBE are single points on those structures. optB88-vdW is close kin to rev-vdW-DF2, so their agreement shows little, and RPBE has no dispersion, so it binds large fragments too weakly. A star marks what is adsorbed. Each fragment is alone in its cell on a clean face, where a film that grows is crowded and rough. Energies are electronic, with no zero-point energy unless they say so. The slab is Ru80, with its lowest 40 atoms held, in a cell of 1.35 nm² by 22.5 Å, with a dipole correction. Its k-mesh is 2×2 shifted for structures and 3×3 for energies, which are extrapolated from a Gaussian smearing of 0.2 eV. Each energy had a search for lower electronic states. rev-vdW-DF2's also tested for a magnet, and the other methods have spin only where it found one. Wavenumbers are with the slab held still, so by the reduced mass the stretch of a bond to one of its atoms is too low, by up to about half where that atom is much the lighter. Reactants and products are each at their lowest found, and apart, from runs that aren't among those timed here. Atoms count as bonded within 1.22 times the sum of their covalent radii plus 0.1 Å, and hollows of different stacking aren't told apart.", "search": "The learned potential PET-MAD began 18 scans and 40 guesses with the bonds half made, and refined the lowest, which it also tried at 24 other places. Another learned potential climbed from 32 copies of the lowest tops. DFT tried 2 of the lowest paths, and a lower one may exist. Moves between sites and conformers are taken to be faster than the step. One calculator jumped between all these structures, which is the likely cause of any warning on its trajectory's energy.", "known_errors": ["Against 15 barriers of small molecules on Ru, Rh, Ir and NiAl, derived from measurements (three are those of functionals that match molecular beams, one of them RPBE), the mean absolute error was 0.41 eV (46% of the mean size) in rev-vdW-DF2, 0.50 (55%) in r²SCAN+rVV10, 0.35 (39%) in optB88-vdW and 0.16 (18%) in RPBE. On average rev-vdW-DF2 put the 7 from the gas 0.56 eV (77%) too low, the 5 splittings on the surface 0.29 eV (31%) too low and the 3 recombinations 0.28 eV (22%) too high. In rev-vdW-DF2, 29 differences between them of over 0.2 eV (0.87 on average) were 58% off, and 86% had the right sign. So rev-vdW-DF2 missed our pass mark (0.2 eV and 25%, with differences under 50% off and 85% right in sign). RPBE met it. Trends between faces are barely tested. No measured case had a halogen, a precursor or a large ligand, or was on Mo or a silicide.", "A random 162 steps were searched again on PET-MAD alone, about three times as hard and from another seed. In rev-vdW-DF2 its top was over 0.1 eV lower (about 14% of a typical barrier) in 24, and that much higher in 11. Only 10 of the lower ones were converged saddles that lead to the products, and those were at most 0.5 eV lower.", "As a test of the program alone, VASP made r²SCAN+rVV10 single points on the same structures for 1099 steps of smaller fragments without spin. Its barriers differed from our DFT code's by a mean 0.004 eV (0.6% of their mean size), and by at most 0.03."], "outcome": "The top is a saddle that was converged on DFT's forces, with a negative curvature along its mode. DFT relaxations from its two sides gave the structures before and after it. Those could stop at 0.05 eV/Å, so either may be a shelf and no true minimum.", "top_above_the_reactants_eV": {"rev-vdW-DF2": 0.69, "r²SCAN+rVV10": 0.72, "optB88-vdW": 0.72, "RPBE": 0.66, "range": "0.06 eV, 9% of their mean size (0.03 eV without RPBE)"}, "reaction_energy_eV": {"rev-vdW-DF2": -0.43, "r²SCAN+rVV10": -0.43, "optB88-vdW": -0.42, "RPBE": -0.73, "range": "0.31 eV, 62% of their mean size (0.01 eV without RPBE)", "signs": "agree"}, "rates": {"about": "By transition-state theory, at kT/h over the highest in free energy of the top and the two sides, with no tunnelling, diffusion or count of equivalent paths. Where two fragments meet, a constant is per site, and is to be multiplied by both coverages. The adsorbate's atoms vibrate harmonically on a rigid slab, with imaginary modes and those under 50 cm⁻¹ raised to that, which understates the entropy of what is loosely bound.", "°C": [200, 300, 400], "forward": {"rev-vdW-DF2_zero_point_change_to_the_top_eV": -0.04, "rev-vdW-DF2_prefactor_over_the_top_at_300_°C_per_s": "6.6e+12", "log10_rate_constant_per_s": {"rev-vdW-DF2": [5.8, 7.1, 8.0], "r²SCAN+rVV10": [5.6, 6.9, 7.8], "optB88-vdW": [5.5, 6.8, 7.7], "RPBE": [6.1, 7.3, 8.2], "range": [0.6, 0.5, 0.5], "range_without_RPBE": [0.3, 0.3, 0.3]}}, "backward": {"rev-vdW-DF2_zero_point_change_to_the_top_eV": 0.03, "rev-vdW-DF2_prefactor_over_the_top_at_300_°C_per_s": "7.6e+11", "log10_rate_constant_per_s": {"rev-vdW-DF2": [-0.4, 1.7, 3.2], "r²SCAN+rVV10": [-0.6, 1.5, 3.0], "optB88-vdW": [-0.6, 1.5, 3.0], "RPBE": [-3.3, -0.6, 1.2], "range": [2.9, 2.3, 2.0], "range_without_RPBE": [0.2, 0.2, 0.2]}}}, "in_rev-vdW-DF2": {"apart": {"CHC(O)NC*": "C to 4 Ru; N to 2 Ru; C to 1 Ru; C to 2 Ru; O to 1 Ru", "CH*": "C to 4 Ru", "CNCO*": "C to 3 Ru; N to 2 Ru; C to 1 Ru"}, "along_the_path": {"before": {"eV_against_the_top_on_the_structures_mesh": -0.43, "parting_C3–C4_Å": 1.47, "bonded": "C to 3 Ru (×2); N to 1 Ru; C to 1 Ru; O to 1 Ru"}, "top": {"eV_against_the_top_on_the_structures_mesh": 0.0, "parting_C3–C4_Å": 1.83, "bonded": "C to 3 Ru (×2); N to 1 Ru; C to 1 Ru; O to 1 Ru"}, "after": {"eV_against_the_top_on_the_structures_mesh": -0.39, "parting_C3–C4_Å": 2.55, "bonded": "C to 3 Ru (×2); N to 1 Ru; C to 2 Ru; O to 2 Ru"}}, "at_the_top": {"bonds_to_the_slab_Å": {"C1–Ru(s)": [2.01, 2.04, 2.13], "N2–Ru(s)": [2.3], "C3–Ru(s)": [2.14], "C4–Ru(s)": [2.02, 2.09, 2.12], "O6–Ru(s)": [2.08]}, "own_bonds_Å": {"C1–N2": 1.34, "N2–C3": 1.4, "C3–C4": 1.83, "C4–H5": 1.1, "C3–O6": 1.29}, "bader_charge_e": -1.43, "bader_charges_e": {"C1": 0.07, "N2": -1.02, "C3": 1.0, "C4": -0.51, "H5": 0.1, "O6": -1.07}, "work_function_eV": {"clean": 4.87, "with_it": 5.05}, "d_band_centre_of_the_bonded_atoms_when_clean_eV": -1.47, "largest_move_of_a_slab_atom_Å": 0.14, "wavenumbers_cm-1": "414i 170 256 298 319 382 415 469 478 548 595 628 665 882 942 1192 1290 2929", "structure_Å": "C1 0.00 0.00 0.79; N2 0.98 0.78 1.27; C3 2.25 0.49 0.76; C4 2.23 -1.22 0.12; H5 2.59 -1.59 1.10; O6 3.33 0.84 1.37; Ru(s) 0.12 1.48 -0.74; Ru(s) 0.38 -1.40 -0.65; Ru(s) -1.86 -0.17 0.04; Ru(s) 2.48 0.28 -1.36; Ru(s) 2.77 -2.45 -1.48; Ru(s) 4.79 0.58 -0.10"}}, "run_times": ["a search for a fragment's poses with the learned potential PET-MAD (86 atoms): 816 s on 16 vCPUs (AMD EPYC).", "a search for a step's saddles with the learned potential PET-MAD (86 atoms): 1,319 s on 16 vCPUs (AMD EPYC).", "rev-vdW-DF2 search for a saddle and its ends in our DFT code, with the learned potential PET-MAD choosing the steps (86 atoms): 1,158 s on 16 vCPUs (Intel Xeon).", "rev-vdW-DF2 relaxation of a slab in our DFT code (80 atoms): 45 s on 16 vCPUs (AMD EPYC).", "rev-vdW-DF2 single point on a slab in our DFT code, with a search for lower electronic states, 3 runs (80 to 86 atoms): 29 to 768 s each on 16 vCPUs (AMD EPYC, Intel Xeon).", "r²SCAN+rVV10 single point on a slab in our DFT code, with a search for lower electronic states, 2 runs (80 to 86 atoms): 156 to 301 s each on 16 vCPUs (AMD EPYC, Intel Xeon).", "optB88-vdW single point on a slab in our DFT code, with a search for lower electronic states, 2 runs (80 to 86 atoms): 54 to 75 s each on 16 vCPUs (AMD EPYC).", "RPBE single point on a slab in our DFT code, with a search for lower electronic states, 2 runs (80 to 86 atoms): 37 to 60 s each on 16 vCPUs (AMD EPYC).", "searches for saddles and their ends with a learned potential, and not DFT (86 atoms): 39 s on one shared H100.", "rev-vdW-DF2 force constants of an adsorbate by finite differences in our DFT code (86 atoms): 846 s on 16 vCPUs (AMD EPYC)."]}